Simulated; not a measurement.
{"formula": "K2Eu2BiSb", "space_group": "P4mm", "property": "magnetic ground state among collinear orders", "method": {"name": "r²SCAN+rVV10", "program": "dft", "known_error": "On compounds whose moments are Eu's in our tests, it told rightly whether a magnet has a net moment or is an antiferromagnet in 40 of 65, gave a net moment to 25 of the 51 antiferromagnets, and gave moments to all 6 that have no magnetic order. Its competing phases and elements may have used any of our builds. Put on one zero, their energies agreed within 0.13 meV per atom in nine of ten, but about one magnetic run in fifty ended in another state."}, "notes": ["The moments are spins alone, and a site's is that within a sphere whose radius is about 0.4 of its atom's shortest bond.", "The values with spin–orbit coupling rest on a further run, with no atom moved and the spins started along c. All the others leave it out.", "r²SCAN can make the volume of a compound of divalent Eu 5% too small.", "r²SCAN puts europium's filled 4f states too high, so the real gap may be much wider than r²SCAN's.", "With spin–orbit coupling a gap in r²SCAN+rVV10 is usually too narrow, so it needn't be nearer the real one than the gap without."], "caution": "Some of these results are doubtful; see the notes after them.", "values": {"magnetic_order": "ferromagnetic", "kind_of_order_is_decided_in_this_method": false, "net_moment_μB_per_formula_unit": 14.0, "magnetisation_T": 0.65, "site_moments_μB": {"Eu": 6.91, "Bi": -0.07, "Sb": -0.07}, "with_spin_orbit": {"sizes_of_spin_moments_μB": {"Eu": 6.88}, "net_spin_moment_μB_per_formula_unit": 13.97}, "without_it_on_the_same_k_points": {"sizes_of_spin_moments_μB": {"Eu": 6.91}, "net_spin_moment_μB_per_formula_unit": 14.0}, "list_of_orders": [{"order": "parallel spins", "energy_meV_per_magnetic_atom": 0}, {"order": "spins opposed in none of the Eu–Eu pairs at 3.84 Å, none of the bridged Eu–Eu pairs at 5.43 Å and all of the Eu–Eu pairs at 8.51 Å", "energy_meV_per_magnetic_atom": 0.4}, {"order": "spins opposed in 1/4 of the Eu–Eu pairs at 3.84 Å, half of the bridged Eu–Eu pairs at 5.43 Å and none of the Eu–Eu pairs at 8.51 Å", "energy_meV_per_magnetic_atom": 3.5}, {"order": "spins opposed in all of the Eu–Eu pairs at 3.84 Å, none of the bridged Eu–Eu pairs at 5.43 Å and all of the Eu–Eu pairs at 8.51 Å", "energy_meV_per_magnetic_atom": 19.9}]}, "structure": {"cell": {"a": 5.427, "c": 8.508}, "sites": [["K", "1a", 0, 0, 0], ["K", "1b", 0.5, 0.5, 0.2575], ["Eu", "2c", 0.5, 0, 0.6343], ["Bi", "1a", 0, 0, 0.4132], ["Sb", "1b", 0.5, 0.5, 0.8442]], "relaxed_in": "r²SCAN+rVV10", "starting_structure": "a calculated one from the Open Quantum Materials Database"}, "ground_state": {"method": "r²SCAN+rVV10", "program": "dft", "energy_above_hull_meV_per_atom": 66}, "notes_on_the_results": {"notes": ["By their coarse meshes of k-points, the list's energies can be several meV off.", "The magnetic order is undecided, since the lowest states are too close to rank with confidence. One of them has opposed spins and no net moment, and the values are for another.", "This is the lowest state found from nine collinear starts. The list's distances and energies, per Eu, are from rougher runs with fewer k-points, on the structure relaxed from parallel spins. With the full k-points, and relaxed only where that promised a gain, the best other state lies 0.4 meV per Eu higher. The gap depends on the order: in r²SCAN+rVV10 and on the same k-points, another state, with opposed spins and no net moment, has a gap that is 0.09 eV wider. The list leaves out further states, from +6.4 up."]}}